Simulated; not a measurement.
{"series": "Reduction of M(VI) with 1 × chloride, at a net charge of −1, to M(V), with no proton", "what_changes": "the element M", "about": "These values are gathered from the members' own records, and the series may have further members that aren't given here. A pair of members is compared in the methods that have both. The methods disagree on it if two put it in opposite orders, each by more than any stated margin, and it's otherwise too close to tell if one is within that margin. Signs are counted likewise. A percentage is null where the mean size is within the margin. Agreement between methods doesn't show that they're right.", "quantities": [{"quantity": "standard potential against the hydrogen electrode, in V, with 12 outer waters", "methods_and_checks": ["Single points in def2-TZVPD and SMD water, with any CCSD(T) in a local approximation (DLPNO) and near its basis limit, on B3LYP-D4's structures and vibrations of the lowest forms that a learned potential proposed, at 25 °C. Any CCSD(T) has ωB97M-V's outer waters. All methods share their arrangements, which scatter by about 6 kJ/mol a solute, so small differences between members may be chance. Against 76 potentials that were measured, or follow from measured constants, ωB97M-V's values with 12 outer waters were 0.20 V off on average (34% of their mean size), with a mean error of +0.12. The other methods' average misses were: PBE0-D3(BJ) 0.19, r²SCAN-D4 0.31, CCSD(T) 0.08 (on 12). Between like-charged cases that differ only in the ion or the ligand, the 104 changes were off by 35% of their measured mean size, and 96% of the 83 of 0.2 V or more had the right sign. Within one oxidation state, the 46 changes were off by 14% of their measured mean size, and 100% of the 35 of 0.2 V or more had the right sign. The check of ωB97M-V, whose marks were 0.3 V, 50% and 85%, was passed."], "members": [{"member": "Mo", "note": "[MoO₃Cl]⁻ + H₂O + e⁻ ⇌ [MoO₂Cl(OH)₂]²⁻.", "ωB97M-V": -0.3, "PBE0-D3(BJ)": -0.41, "r²SCAN-D4": -0.59}, {"member": "W", "note": "[WO₂Cl(OH)₂(H₂O)]⁻ + e⁻ ⇌ [WOCl(OH)₄]²⁻.", "ωB97M-V": -0.87, "PBE0-D3(BJ)": -0.92, "r²SCAN-D4": -1.2}], "agreement": {"margin": 0.05, "all methods": {"on_each_member's_sign": {"agree": 2, "disagree": 0}, "on_each_pair's_order": {"agree": 1, "disagree": 0}}, "PBE0-D3(BJ) against ωB97M-V": {"on_each_member's_sign": {"agree": 2, "disagree": 0}, "on_each_pair's_order": {"agree": 1, "disagree": 0}, "mean_difference": -0.08, "mean_absolute_difference_as_percent_of_the_mean_size": 13.7, "mean_absolute_difference_in_changes_between_members_as_percent_of_their_mean_size": 10.5}, "r²SCAN-D4 against ωB97M-V": {"on_each_member's_sign": {"agree": 2, "disagree": 0}, "on_each_pair's_order": {"agree": 1, "disagree": 0}, "mean_difference": -0.31, "mean_absolute_difference_as_percent_of_the_mean_size": 53.0, "mean_absolute_difference_in_changes_between_members_as_percent_of_their_mean_size": 7.0}}}, {"quantity": "standard potential against the hydrogen electrode, in V, with no outer waters", "methods_and_checks": ["Single points in def2-TZVPD and SMD water, with any CCSD(T) in a local approximation (DLPNO) and near its basis limit, on B3LYP-D4's structures and vibrations of the lowest forms that a learned potential proposed, at 25 °C. Each species' form was chosen by ωB97M-V, allowing for outer waters, and so needn't be its lowest without them, or in another method. Against 76 potentials that were measured, or follow from measured constants, ωB97M-V's values with no outer waters were 0.47 V off on average (83% of their mean size), with a mean error of +0.43. The other methods' average misses were: PBE0-D3(BJ) 0.36, r²SCAN-D4 0.27, LC-ωPBE-D3(BJ) 0.44, CCSD(T) 0.29 (on 12). Between like-charged cases that differ only in the ion or the ligand, the 104 changes were off by 29% of their measured mean size, and 99% of the 83 of 0.2 V or more had the right sign. Within one oxidation state, the 46 changes were off by 18% of their measured mean size, and 100% of the 35 of 0.2 V or more had the right sign. The check of ωB97M-V, whose marks were 0.3 V, 50% and 85%, was missed."], "members": [{"member": "Mo", "note": "[MoO₃Cl]⁻ + H₂O + e⁻ ⇌ [MoO₂Cl(OH)₂]²⁻.", "ωB97M-V": -0.7, "PBE0-D3(BJ)": -1.05, "r²SCAN-D4": -1.24, "LC-ωPBE-D3(BJ)": -0.84}, {"member": "W", "note": "[WO₂Cl(OH)₂(H₂O)]⁻ + e⁻ ⇌ [WOCl(OH)₄]²⁻.", "ωB97M-V": -1.09, "PBE0-D3(BJ)": -1.39, "r²SCAN-D4": -1.59, "LC-ωPBE-D3(BJ)": -1.19}], "agreement": {"margin": 0.05, "all methods": {"on_each_member's_sign": {"agree": 2, "disagree": 0}, "on_each_pair's_order": {"agree": 1, "disagree": 0}}, "PBE0-D3(BJ) against ωB97M-V": {"on_each_member's_sign": {"agree": 2, "disagree": 0}, "on_each_pair's_order": {"agree": 1, "disagree": 0}, "mean_difference": -0.325, "mean_absolute_difference_as_percent_of_the_mean_size": 36.3, "mean_absolute_difference_in_changes_between_members_as_percent_of_their_mean_size": 12.8}, "r²SCAN-D4 against ωB97M-V": {"on_each_member's_sign": {"agree": 2, "disagree": 0}, "on_each_pair's_order": {"agree": 1, "disagree": 0}, "mean_difference": -0.52, "mean_absolute_difference_as_percent_of_the_mean_size": 58.1, "mean_absolute_difference_in_changes_between_members_as_percent_of_their_mean_size": 10.3}, "LC-ωPBE-D3(BJ) against ωB97M-V": {"on_each_member's_sign": {"agree": 2, "disagree": 0}, "on_each_pair's_order": {"agree": 1, "disagree": 0}, "mean_difference": -0.12, "mean_absolute_difference_as_percent_of_the_mean_size": 13.4, "mean_absolute_difference_in_changes_between_members_as_percent_of_their_mean_size": 10.3}}}]}